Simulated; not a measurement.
{"formula": "Na3CoO2", "space_group": "P4_2/mnm", "property": "Bader charges", "method": {"name": "r²SCAN, with Bader's analysis of the density", "program": "our DFT code", "known_error": "In our tests on over 100 crystals, our DFT code's and VASP's mean charges of an element differed by 0.01 e in the median, and by about 0.3 e at most, in perchlorates, where our DFT code's match a calculation with all the electrons."}, "notes": ["A Bader charge is not an oxidation state: in a salt it's usually smaller, and in an alloy it also counts how the atoms share the space.", "Our own script averages the atoms' charges, and gives any maximum of the density on a bond between two like atoms of a non-metal or metalloid to those atoms.", "The remaining notes are on the crystal's structure and ground state.", "r²SCAN can choose the wrong magnetic order, or give one to a crystal that really has none.", "r²SCAN puts the magnetic metals Cr, Fe and Co too low in energy beside many of their compounds, so this crystal's energy above the hull may be too high."], "caution": "The crystal's structure or ground state is in some doubt; see the notes after the results.", "structure": {"cell": {"a": 9.319, "c": 4.62}, "sites": [["Na", "4f", 0.1409, 0.1409, 0], ["Na", "8i", 0.1577, 0.4729, 0], ["Co", "4g", 0.1781, 0.8219, 0], ["O", "8i", 0.0404, 0.6939, 0]], "relaxed_in": "r²SCAN", "starting_structure": "a calculated one from the Materials Project"}, "values": {"mean_charges_e": {"Na": 0.84, "Co": 0.25, "O": -1.39}, "mean_basin_volumes_Å3": {"Na": 9.8, "Co": 33.4, "O": 18.7}}, "ground_state": {"method": "r²SCAN", "program": "our DFT code", "energy_above_hull_meV_per_atom": 2, "magnetic_order": "antiferromagnetic"}, "notes_on_the_results": {"notes": ["The remaining notes are on the crystal's structure and ground state.", "Learned potentials relaxed some other structures of this formula and put them higher, and DFT didn't calculate them, so one may still be lower.", "Without a U, the gap in r²SCAN of a compound with moments on an open d shell can be several times too narrow."]}, "run_times": {"this_property": ["Our DFT code, r²SCAN single point with Bader charges (48 atoms, 45 k-points, spin-polarised): 50 s on 16 vCPUs (Intel Xeon)."]}}